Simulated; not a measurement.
{"formula": "ZnAl10O16", "space_group": "R3m", "property": "band gap under pressure", "method": {"name": "r²SCAN, from cells of slightly less and more volume with the shape and atoms relaxed, at 0 K", "program": "dft", "known_error": "In our tests of r²SCAN on nine mostly stiff crystals without moments, the gap's dE/d ln V was on average 1.0 eV from the measured one and its dE/dP 7 meV per GPa, though a soft crystal's error per GPa can be many times that."}, "notes": ["The remaining notes are on the crystal's structure and ground state.", "The gap in r²SCAN is typically 20 to 30% too narrow, by our tests."], "structure": {"cell": {"a": 5.656, "c": 27.116}, "sites": [["Zn", "3a", 0, 0, 0.0002], ["Al", "3a", 0, 0, 0.1185], ["Al", "3a", 0, 0, 0.3118], ["Al", "3a", 0, 0, 0.5001], ["Al", "3a", 0, 0, 0.6213], ["Al", "9b", 0.1615, 0.8385, 0.8895], ["Al", "9b", 0.1686, 0.8314, 0.3968], ["O", "3a", 0, 0, 0.1874], ["O", "3a", 0, 0, 0.4344], ["O", "3a", 0, 0, 0.6878], ["O", "3a", 0, 0, 0.9273], ["O", "9b", 0.1542, 0.8458, 0.2676], ["O", "9b", 0.165, 0.835, 0.7629], ["O", "9b", 0.166, 0.834, 0.5237], ["O", "9b", 0.1875, 0.8125, 0.0217]], "relaxed_in": "r²SCAN", "starting_structure": "a calculated one from the Materials Project"}, "values": {"gap_slope_with_pressure_meV_per_GPa": 43.1, "gap_slope_with_log_volume_eV": -9.13, "least_direct_gap_slope_with_log_volume_eV": null, "hydrostatic_bulk_modulus_GPa": 212}, "ground_state": {"method": "r²SCAN", "program": "dft", "energy_above_hull_meV_per_atom": 29, "band_gap_eV": 5.32, "magnetic_order": "none"}, "notes_on_the_results": {"notes": ["With 2% less and more volume (steps of 0.02 in ln V), and the shape and atoms relaxed, the pressure changes by +4.40 and −4.06 GPa, which is a bulk modulus of 212 GPa. Each 1% of volume changes a by 0.31% and c by 0.37%.", "The r²SCAN gap changes by +184 meV when squeezed and by −181 meV when stretched, so dE/d ln V is −9.13 eV and dE/dP is 43.1 meV per GPa.", "The least direct gap is given no slope, since the cell folds the bands of a smaller one."]}, "run_times": {"this_property": ["r²SCAN relaxation in a fixed cell, 5 runs (27 atoms, 196 k-points): from 14 s (3 steps) to 21 s (5 steps) on 16 vCPUs (AMD EPYC), summing to 84 s.", "r²SCAN single point with band energies, 3 runs (27 atoms, 32 k-points, bands at 27 k-points): 20 to 22 s each on 4 vCPUs (AMD EPYC), summing to 64 s.", "Together these used 27 vCPU-minutes."]}}